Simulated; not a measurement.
{"formula": "BaAgScSe3", "space_group": "P2_1/m", "property": "spin–orbit splittings at the band edges", "method": {"name": "r²SCAN with spin–orbit coupling", "program": "dft", "known_error": "In our tests on 11 semiconductors with no atom heavier than tellurium, r²SCAN's split-off energies were typically 5% under the measured ones (in Carrier and Wei, arXiv:cond-mat/0403409), while its gaps are usually too narrow, and its spin splittings have had only one test against measurement (Sakano et al., arXiv:1205.3005)."}, "notes": ["The bands, and so the gap, were made self-consistent with spin–orbit coupling, with no atom moved.", "The crystal has an inversion, which with time reversal keeps every level twofold, so no band's spins are split.", "Coordinates of k are in the reciprocal axes of the conventional cell.", "The remaining notes are on the crystal's structure and ground state.", "r²SCAN+rVV10 puts Cu's and Ag's filled d levels too high, so such a compound's gap is typically 0.6 to 1.1 eV too narrow, and can close."], "values": {"r²SCAN_gap_without_the_coupling_eV": 0.91, "r²SCAN_gap_with_the_coupling_eV": 0.88, "valence_top_at": "Γ", "conduction_bottom_at": "zone-boundary point k = (0, 0, 0.5)", "valence_spin_splitting_meV": 0, "valence_spin_splitting_coefficient_α_eV_Å": 0, "conduction_spin_splitting_meV": 0, "conduction_spin_splitting_coefficient_α_eV_Å": 0}, "structure": {"cell": {"a": 8.223, "b": 4.133, "c": 9.457, "beta": 107.6}, "sites": [["Ag", "2e", 0.0871, 0.25, 0.0933], ["Ba", "2e", 0.2249, 0.25, 0.7607], ["Sc", "2e", 0.6813, 0.25, 0.6533], ["Se", "2e", 0.1038, 0.25, 0.3732], ["Se", "2e", 0.544, 0.25, 0.3568], ["Se", "2e", 0.7278, 0.25, 0.9533]], "relaxed_in": "r²SCAN+rVV10", "starting_structure": "a calculated one from the Alexandria database"}, "ground_state": {"method": "r²SCAN+rVV10", "program": "dft", "energy_above_hull_meV_per_atom": 0, "magnetic_order": "none"}, "notes_on_the_results": {"notes": ["Without the coupling, neither edge is a threefold level that lies clear of the other bands, so no split-off energy is given."]}, "run_times": {"this_property": ["r²SCAN single point, 2 runs (12 atoms): 12 s (36 k-points) and 22 s (120 k-points) on 4 vCPUs (AMD EPYC).", "r²SCAN single point with band energies (12 atoms, 80 k-points, bands at 141 k-points): 20 s on 16 vCPUs (AMD EPYC).", "r²SCAN single point with band energies (12 atoms, 80 k-points, bands at 21 k-points): 25 s on 4 vCPUs (AMD EPYC).", "r²SCAN+SOC single point with band energies (12 atoms, 48 k-points, with a search for the band edges over many further k-points): 22 s on 16 vCPUs (AMD EPYC).", "Together these used 15 vCPU-minutes."]}}